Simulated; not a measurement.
{"formula": "Hf2GaSi", "space_group": "P2_1/m", "property": "plasma frequency and Fermi velocity", "method": {"name": "r²SCAN", "program": "The DFT code and BoltzTraP2 26.3.1", "known_error": "In our tests on 28 metals, its plasma frequencies missed the measured ones by 13% in the median and were mostly too high, most of all in the magnets Fe and FeSn, at 1.7 and 2.6 times the measured."}, "notes": ["BoltzTraP2 interpolated the bands from 1045 irreducible k-points. The sums over the Fermi surface are at 300 K, without spin–orbit coupling. The plasma frequency is Drude's, unscreened. All electrons are taken to have one mean free path λ, which isn't calculated. Correlations that make electrons heavier are left out."], "values": {"plasma_frequency_eV": 3.94, "rms_fermi_velocity_1e5_m_per_s": 5.33, "resistivity_times_mean_free_path_1e-16_ohm_m2": 17.4, "lowest_plasma_frequency_eV": 2.93, "highest_plasma_frequency_eV": 5.16, "resistivity_times_mean_free_path_along_best_axis_1e-16_ohm_m2": 10.1, "resistivity_times_mean_free_path_along_worst_axis_1e-16_ohm_m2": 31.2}, "structure": {"cell": {"a": 5.321, "b": 3.753, "c": 7.54, "beta": 110.16}, "sites": [["Hf", "2e", 0.2052, 0.25, 0.4233], ["Hf", "2e", 0.7252, 0.25, 0.9318], ["Ga", "2e", 0.6218, 0.25, 0.2909], ["Si", "2e", 0.133, 0.25, 0.7914]], "relaxed_in": "r²SCAN", "starting_structure": "a calculated one from the Alexandria database"}, "ground_state": {"method": "r²SCAN", "program": "dft", "energy_above_hull_meV_per_atom": 0, "magnetic_order": "none"}, "notes_on_the_results": {"notes": ["The plasma frequency is 5.16 eV along b, 3.35 at 6° from a and 2.93 at 6° from the normal to the ab plane, with a root mean square of 3.94. On their own k-mesh, these sums have 0.37 states per eV and atom at the Fermi level.", "The resistivity times λ is 10.1 × 10⁻¹⁶ Ω m² along b, 24.2 at 5° from a and 31.2 at 5° from the normal to the ab plane, with a harmonic mean of 17.4."]}, "run_times": {"this_property": ["r²SCAN single point with band energies, 5 runs (8 atoms, 324 k-points): from 10 s (bands at 158 k-points) to 23 s (bands at 1,045 k-points) on 16 vCPUs (AMD EPYC), summing to 75 s.", "BoltzTraP2, band interpolation and Boltzmann transport, 3 runs (8 atoms): from 4 s (4 bands, 158 irreducible k-points) to 8 s (5 bands, 1,045 irreducible k-points) on 4 vCPUs (AMD EPYC), summing to 16 s.", "Together these used 21 vCPU-minutes."]}}